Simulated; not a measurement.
{"formula": "Mo4Co2C", "space_group": "Fd-3m", "property": "surface energy and work function", "of": {"face": "(1 0 0)", "termination": "half a plane of Mo, with Mo at 0.68 Å beneath it as cut"}, "method": {"name": "r²SCAN on a slab", "program": "dft", "known_error": "In our r²SCAN tests on four faces of Fe and Ni, work functions were 0.25 to 1.0 eV too low, and Fe's mean surface energy matched measurement; other magnets' are untested."}, "notes": ["The slab was started in the crystal's magnetic order, and no other was tried at the face.", "The surface stress is rough: in our test on one face of a metal, it went from 0.8 to 1.9 N/m with the mesh and the thickness.", "The moments are sizes, for each element's outermost atoms, however deep those lie. Each is within a sphere whose radius is about 0.4 of its atom's shortest bond, so a change in that bond at the face changes the value by that alone.", "The cut leaves half of one plane on each side, and a face that ends in a whole plane can have very different values.", "The cut breaks 38.0 Mo–Mo (2.88 to 3.02 Å), 25.3 Mo–Co (2.42 to 2.88 Å), 6.3 Co–Co (2.57 Å) and 6.3 Mo–C (2.12 Å) bonds per nm², for the two new faces together.", "The slab is bare and stoichiometric. A learned potential (PET-OMat) chose its cut and starting positions, from which r²SCAN relaxed it. A reconstruction may have been missed, and no other thickness was tried.", "The remaining notes are on the crystal's structure and ground state.", "r²SCAN puts the magnetic metals Cr, Fe and Co too low in energy beside many of their compounds, so one that has been made can seem unstable, most of all where that element is among its competing phases.", "r²SCAN can give a metal moments that are too large, or that the real one lacks, and can choose the wrong order."], "structure": {"origin_choice": 2, "cell": {"a": 11.242}, "sites": [["Mo", "16c", 0, 0, 0], ["Mo", "48f", 0.4353, 0.125, 0.125], ["Co", "32e", 0.2059, 0.2059, 0.2059], ["C", "16d", 0.5, 0.5, 0.5]], "relaxed_in": "r²SCAN", "starting_structure": "a calculated one from the Materials Project", "slab": {"atoms": 56, "thickness_A": 11.2, "surface_cell": {"a": 7.95, "b": 7.95, "gamma": 90.0}}}, "values": {"surface_energy_J_per_m2": 3.32, "work_function_eV": 3.83, "tensile_surface_stress_averaged_over_directions_N_per_m": 1.1, "outer_atoms_move_out_from_slab_middle_A": {"Mo": -0.36}, "moment_within_spheres_of_topmost_atoms_μB": {"Co": 1.35}, "their_moment_within_spheres_in_the_crystal_μB": {"Co": 1.04}}, "ground_state": {"method": "r²SCAN", "program": "dft", "energy_above_hull_meV_per_atom": 47, "magnetic_order": "ferromagnetic"}, "notes_on_the_results": {"notes": ["Another cut of this face gives 3.18 J/m², as the mean of its two sides."]}, "run_times": {"this_property": ["The learned potential PET-OMat, first guess at the structure, which DFT may not use (28 atoms): 8 s on 4 vCPUs (AMD EPYC).", "The learned potential PET-OMat, screening and relaxations of candidate slabs, 3 runs (at most 96 atoms): from 46 s to 97 s (both of those: 1 face) on 16 vCPUs, summing to 3.8 min.", "r²SCAN relaxation in a fixed cell, 5 runs (spin-polarised, cell with vacuum): from 3.7 min (56 atoms, 25 k-points, 9 steps) to 14 min (84 atoms, 20 k-points, 6 steps) on 16 vCPUs, summing to 35 min.", "r²SCAN single point, 8 runs (spin-polarised): from 2.6 min (56 atoms, 49 k-points, cell with vacuum) to 7.4 min (84 atoms, 35 k-points, cell with vacuum) on 16 vCPUs, summing to 35 min.", "Together these used 20 vCPU-hours.", "These runs were for 5 cuts of its faces together."]}}